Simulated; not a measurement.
{"material": "amorphous SiO₂/largely crystalline HfO₂ with an oxide layer of 50% Rb and 50% Ta", "family": "dipole layers between amorphous silica and largely crystalline hafnia", "design": {"dopant": "Rb", "codopant": "Ta", "share": 50}, "added_cations_1e14_per_cm2": {"Rb": 3.63, "Ta": 3.63}, "method": "Learned potentials made this structure. NEP89 quenched the two films, and PET-MAD relaxed them, and then, with every mass set to 25 u, melted the middle of the stack at 5000 K, held it at 3200 K for 4.5 ps, cooled it to 1400 K in 9 ps and then to 100 K, and relaxed it. r²SCAN at 500 eV (PAW, Γ point, dipole correction) then relaxed it for up to 12 steps, towards 0.12 eV/Å. Atoms tagged 0 stayed where the potentials put them, and those tagged 2 moved as one body. The undoped stacks' and crystalline oxides' values were calculated beforehand in the DFT code, with the same PAW files. A threshold shift is the vacuum step of a blank, which is the same stack with a layer of HfO₂, less this stack's.", "check_against_measurements": "This method missed its check: for six elements, differences between mean shifts were 0.32 V off, where 0.25 was allowed and predicting no change gives 0.44. That supports a large change's direction, and not its size. The other quantities are unchecked. No measured shift was compared for Rb.", "limits": "There is no silicon channel, gate metal or fixed charge, and the layer was put at the interface by hand. The potentials have no explicit long-range electrostatics. PET-MAD's energies favour large dipoles more than r²SCAN's do, so it probably exaggerates differences between layers. The slab's free faces can set its gap. The melt's height is fixed by an assumed volume for each oxide, which the added thickness mostly repeats.", "note": "This is one small glass. Its step scatters from glass to glass by 0.6 to 1.2 V, depending on the layer, so only the mean of many is a prediction. A state's shares are as the DFT code divides it among the atoms, and another division would give other shares.", "zero_of_the_shifts": "The blank only adds HfO₂ to HfO₂, which should shift nothing, yet its vacuum step lies 0.26 ± 0.05 V from that of the stack with no layer, for an unknown cause. So the zero of these shifts is unsure by about that much, and those from the blank were mostly more negative than the measured ones.", "threshold_shift_of_all_cells_V": {"mean": -1.18, "standard_error": 0.084, "cells": 128, "mean_from_the_stack_with_no_layer": -0.916}, "r2SCAN": {"vacuum_step_hafnia_less_silica_eV": -1.347, "slab_gap_eV": 3.711, "highest_filled_state_shares": {"Si": 0.04, "O": 0.94, "Hf": 0.0, "Rb": 0.02, "Ta": 0.0}, "lowest_empty_state_shares": {"Si": 0.01, "O": 0.34, "Hf": 0.03, "Rb": 0.0, "Ta": 0.61}, "threshold_shift_V": -1.055, "largest_force_left_eV_per_angstrom": 0.07, "dopants": {"Rb": {"effective_coordination_number": 6.16, "oxygen_bond_angstrom": 2.931, "share_of_its_oxygens_on_Si": 0.65, "share_of_its_oxygens_on_Hf": 0.43}, "Ta": {"effective_coordination_number": 4.85, "oxygen_bond_angstrom": 1.924, "share_of_its_oxygens_on_Si": 0.37, "share_of_its_oxygens_on_Hf": 0.63}}, "Si_O_Si_bridges": 44, "oxygens_on_one_Si": 9, "O_O_bonds": 0}, "structure_from_the_learned_potentials": {"cell_angstrom": [10.5, 10.5, 30.0], "elements": "Si O O O O O Si Si Si O O Si O O O O Si O Si O O Si Si O O O Si O O Si O O Si Si O Si O Si O O Si Si Si O O O O O Si O O O O O O O O O Si O O O Si O Si O Si O O O Si O Hf Hf Hf O O O O O O O O O O O O Hf Hf Hf O O Hf Hf Hf O Hf Hf O Hf Hf O O O O O Hf O O O Hf Hf O Hf O O O Hf O Hf O O O O O O O O Hf O O O O O O Hf Hf Hf O Hf O O O O O O O O Rb O Rb O O O Rb Ta Ta O Ta Rb O O O Ta", "tags": "11100010111010010101100000010100011110001100100101010010101101101001010122221122211221111112112221212121112211112111221221111222221221212221112211111111111111111111", "positions_angstrom": [[8.64, 4.389, 11.44], [9.035, 5.16, 10.074], [4.31, 0.198, 9.908], [1.648, 9.165, 5.838], [3.771, 7.743, 5.46], [7.476, 1.032, 6.101], [9.231, 1.847, 12.837], [8.667, 5.42, 8.514], [7.888, 0.318, 16.652], [9.948, 0.442, 12.673], [3.754, 4.978, 11.546], [5.131, 8.196, 6.247], [1.682, 10.219, 13.071], [7.151, 5.95, 8.394], [3.136, 3.356, 7.404], [7.231, 1.652, 15.946], [9.757, 3.975, 6.492], [7.107, 3.85, 11.265], [4.71, 3.02, 7.376], [4.988, 2.556, 12.064], [1.89, 4.37, 9.574], [0.182, 9.459, 6.454], [2.316, 7.725, 6.156], [6.136, 0.165, 8.123], [9.752, 8.157, 6.117], [8.655, 4.036, 7.68], [6.038, 0.501, 6.564], [1.974, 9.806, 10.668], [9.465, 2.635, 5.687], [2.164, 4.652, 11.147], [4.958, 1.707, 6.438], [1.26, 6.576, 5.737], [10.224, 6.617, 6.302], [3.526, 9.497, 10.668], [2.245, 3.236, 12.009], [3.816, 3.598, 12.556], [1.17, 5.841, 11.678], [5.891, 5.716, 7.406], [1.317, 1.88, 8.705], [0.708, 3.971, 7.209], [5.52, 1.122, 9.331], [2.894, 9.187, 13.366], [0.189, 0.71, 8.864], [9.818, 6.382, 7.873], [7.584, 1.81, 12.843], [0.458, 9.828, 8.03], [9.933, 0.17, 5.738], [3.865, 3.786, 14.094], [9.016, 1.282, 6.455], [9.585, 3.102, 11.82], [6.062, 6.858, 6.231], [10.356, 0.342, 10.377], [9.345, 1.273, 8.075], [4.539, 5.926, 8.297], [3.755, 7.941, 10.078], [2.402, 7.455, 7.767], [8.609, 5.447, 12.655], [9.585, 5.311, 5.564], [0.598, 10.071, 11.694], [2.332, 7.648, 13.218], [4.741, 8.423, 7.818], [4.07, 9.35, 12.225], [0.884, 7.177, 12.602], [5.104, 2.772, 8.92], [6.551, 2.377, 11.707], [5.697, 9.625, 5.741], [1.774, 3.389, 8.274], [0.159, 8.44, 11.879], [5.662, 4.224, 6.806], [3.39, 9.407, 14.878], [3.788, 7.325, 8.574], [6.631, 1.324, 10.479], [4.346, 4.555, 24.1], [7.846, 9.807, 24.118], [6.096, 1.89, 23.003], [7.846, 0.775, 22.726], [2.62, 4.751, 20.686], [7.582, 7.692, 18.627], [6.098, 8.513, 24.487], [4.347, 3.302, 22.515], [7.85, 8.556, 22.533], [0.96, 2.14, 18.888], [5.519, 8.795, 16.428], [6.094, 5.702, 24.533], [6.093, 0.456, 24.539], [6.14, 7.353, 20.878], [0.786, 10.134, 18.869], [2.605, 6.191, 19.164], [4.351, 8.752, 20.426], [6.029, 6.028, 19.024], [9.67, 2.196, 20.83], [4.346, 0.774, 22.718], [9.82, 5.584, 18.341], [0.979, 3.564, 20.355], [4.346, 9.809, 24.115], [0.846, 0.776, 22.719], [0.846, 4.556, 24.105], [7.943, 3.645, 20.385], [4.348, 8.554, 22.532], [7.188, 7.739, 16.6], [7.845, 4.554, 24.104], [4.477, 2.034, 18.91], [2.596, 0.459, 24.536], [2.658, 2.154, 20.807], [6.022, 2.08, 20.908], [2.732, 7.855, 17.219], [2.598, 7.144, 23.012], [9.593, 3.263, 24.478], [9.333, 1.063, 17.052], [1.206, 4.79, 18.546], [4.322, 3.55, 20.375], [0.714, 8.662, 20.321], [9.599, 8.515, 24.489], [7.854, 8.532, 20.438], [9.255, 9.954, 20.223], [9.718, 2.347, 14.37], [7.847, 6.03, 22.72], [9.595, 1.893, 23.007], [2.505, 7.415, 20.817], [9.598, 7.146, 23.013], [2.598, 5.703, 24.533], [6.17, 9.951, 20.527], [0.638, 7.211, 18.899], [9.532, 7.489, 20.923], [2.609, 9.863, 20.535], [2.597, 3.263, 24.471], [0.842, 3.302, 22.521], [9.597, 0.458, 24.54], [2.596, 1.892, 23.002], [7.846, 3.303, 22.518], [9.151, 6.502, 16.426], [9.596, 5.703, 24.533], [0.848, 6.027, 22.719], [0.001, 6.766, 13.928], [0.846, 8.553, 22.531], [9.756, 1.045, 19.108], [0.846, 9.81, 24.114], [6.097, 7.145, 23.012], [6.095, 3.261, 24.472], [2.56, 0.785, 19.092], [2.724, 0.396, 17.075], [4.244, 4.881, 18.769], [4.348, 6.028, 22.714], [2.596, 8.515, 24.485], [7.999, 4.374, 15.046], [7.392, 7.206, 14.513], [4.391, 7.352, 19.054], [6.098, 4.573, 20.553], [3.86, 5.682, 15.765], [7.728, 2.06, 19.096], [0.392, 8.996, 15.988], [6.152, 6.131, 17.039], [9.777, 4.67, 20.274], [7.876, 5.017, 18.843], [5.849, 6.774, 11.871], [6.025, 0.939, 19.322], [8.789, 6.066, 14.508], [4.429, 10.041, 18.715], [8.725, 2.879, 15.879], [2.02, 1.922, 14.875], [7.05, 10.466, 17.989], [9.668, 3.828, 17.142], [8.206, 9.463, 15.914], [3.757, 9.294, 16.801]]}, "structure_after_r2SCAN": {"cell_angstrom": [10.5, 10.5, 30.0], "elements": "Si O O O O O Si Si Si O O Si O O O O Si O Si O O Si Si O O O Si O O Si O O Si Si O Si O Si O O Si Si Si O O O O O Si O O O O O O O O O Si O O O Si O Si O Si O O O Si O Hf Hf Hf O O O O O O O O O O O O Hf Hf Hf O O Hf Hf Hf O Hf Hf O Hf Hf O O O O O Hf O O O Hf Hf O Hf O O O Hf O Hf O O O O O O O O Hf O O O O O O Hf Hf Hf O Hf O O O O O O O O Rb O Rb O O O Rb Ta Ta O Ta Rb O O O Ta", "tags": "11100010111010010101100000010100011110001100100101010010101101101001010122221122211221111112112221212121112211112111221221111222221221212221112211111111111111111111", "positions_angstrom": [[8.598, 4.408, 11.409], [9.06, 5.152, 10.054], [4.24, 0.219, 9.839], [1.648, 9.165, 5.838], [3.771, 7.743, 5.46], [7.476, 1.032, 6.101], [9.17, 1.902, 12.846], [8.667, 5.42, 8.514], [7.712, 0.514, 16.565], [9.879, 0.494, 12.676], [3.776, 5.054, 11.466], [5.131, 8.196, 6.247], [1.642, 10.339, 13.004], [7.151, 5.95, 8.394], [3.136, 3.356, 7.404], [7.03, 1.852, 15.896], [9.757, 3.975, 6.492], [7.085, 3.841, 11.186], [4.71, 3.02, 7.376], [4.947, 2.602, 12.017], [1.879, 4.392, 9.558], [0.182, 9.459, 6.454], [2.316, 7.725, 6.156], [6.136, 0.165, 8.123], [9.752, 8.157, 6.117], [8.655, 4.036, 7.68], [6.038, 0.501, 6.564], [1.91, 9.797, 10.629], [9.465, 2.635, 5.687], [2.176, 4.734, 11.114], [4.958, 1.707, 6.438], [1.26, 6.576, 5.737], [10.224, 6.617, 6.302], [3.468, 9.524, 10.62], [2.248, 3.35, 12.017], [3.839, 3.705, 12.51], [1.2, 5.94, 11.637], [5.891, 5.716, 7.406], [1.317, 1.88, 8.705], [0.708, 3.971, 7.209], [5.491, 1.119, 9.319], [2.851, 9.309, 13.313], [0.189, 0.71, 8.864], [9.818, 6.382, 7.873], [7.524, 1.855, 12.834], [0.458, 9.828, 8.03], [9.933, 0.17, 5.738], [3.935, 3.94, 14.038], [9.016, 1.282, 6.455], [9.546, 3.141, 11.82], [6.062, 6.858, 6.231], [10.315, 0.385, 10.377], [9.345, 1.273, 8.075], [4.539, 5.926, 8.297], [3.736, 7.964, 10.065], [2.402, 7.455, 7.767], [8.529, 5.534, 12.558], [9.585, 5.311, 5.564], [0.544, 10.12, 11.683], [2.274, 7.77, 13.218], [4.741, 8.423, 7.818], [4.025, 9.437, 12.174], [0.852, 7.241, 12.585], [5.104, 2.772, 8.92], [6.507, 2.393, 11.674], [5.697, 9.625, 5.741], [1.774, 3.389, 8.274], [0.093, 8.5, 11.892], [5.662, 4.224, 6.806], [3.341, 9.585, 14.805], [3.788, 7.325, 8.574], [6.577, 1.283, 10.495], [4.15, 4.853, 23.93], [7.65, 10.106, 23.948], [5.9, 2.189, 22.833], [7.65, 1.074, 22.556], [2.429, 5.036, 20.518], [7.431, 7.933, 18.451], [5.902, 8.811, 24.317], [4.151, 3.6, 22.345], [7.654, 8.855, 22.363], [0.766, 2.395, 18.737], [5.399, 9.046, 16.359], [5.898, 6.0, 24.362], [5.897, 0.754, 24.369], [5.952, 7.648, 20.697], [0.589, 10.398, 18.724], [2.415, 6.486, 18.979], [4.179, 9.03, 20.272], [5.844, 6.303, 18.852], [9.467, 2.483, 20.666], [4.15, 1.073, 22.548], [9.638, 5.85, 18.213], [0.798, 3.842, 20.187], [4.15, 10.107, 23.945], [0.65, 1.074, 22.549], [0.65, 4.854, 23.935], [7.746, 3.926, 20.22], [4.153, 8.853, 22.361], [7.046, 7.938, 16.422], [7.649, 4.853, 23.933], [4.3, 2.313, 18.728], [2.4, 0.757, 24.366], [2.476, 2.438, 20.634], [5.831, 2.373, 20.738], [2.522, 8.041, 17.071], [2.402, 7.443, 22.842], [9.397, 3.561, 24.308], [9.17, 1.253, 16.927], [1.028, 5.057, 18.378], [4.126, 3.837, 20.196], [0.514, 8.933, 20.164], [9.403, 8.813, 24.318], [7.664, 8.825, 20.258], [9.096, 10.23, 20.126], [9.616, 2.458, 14.36], [7.651, 6.328, 22.55], [9.4, 2.192, 22.837], [2.326, 7.7, 20.64], [9.402, 7.444, 22.843], [2.402, 6.002, 24.363], [5.983, 10.253, 20.414], [0.438, 7.48, 18.751], [9.322, 7.762, 20.751], [2.436, 10.146, 20.362], [2.402, 3.562, 24.301], [0.646, 3.601, 22.351], [9.401, 0.756, 24.37], [2.4, 2.19, 22.831], [7.65, 3.601, 22.348], [8.996, 6.7, 16.299], [9.4, 6.002, 24.363], [0.652, 6.326, 22.549], [-0.034, 6.777, 13.883], [0.651, 8.852, 22.361], [9.561, 1.302, 18.98], [0.65, 10.108, 23.944], [5.901, 7.444, 22.841], [5.899, 3.559, 24.302], [2.363, 1.051, 18.928], [2.553, 0.56, 16.941], [4.05, 5.173, 18.602], [4.152, 6.326, 22.544], [2.4, 8.814, 24.315], [7.854, 4.538, 14.934], [7.305, 7.372, 14.342], [4.215, 7.665, 18.862], [5.895, 4.861, 20.386], [3.665, 5.958, 15.535], [7.53, 2.357, 18.921], [0.242, 9.313, 15.769], [5.956, 6.375, 16.862], [9.593, 4.945, 20.122], [7.682, 5.288, 18.693], [5.946, 6.93, 11.725], [5.845, 1.216, 19.178], [8.677, 6.199, 14.401], [4.291, 10.322, 18.582], [8.555, 3.049, 15.815], [1.985, 2.149, 14.778], [6.98, 10.66, 17.965], [9.464, 4.03, 17.068], [8.025, 9.689, 15.77], [3.616, 9.465, 16.737]]}, "run_times": ["melt and quench of 2 cells with the learned potential PET-MAD, 64 runs (164 atoms): 2,657 to 6,683 s each on 4 vCPUs (AMD EPYC, Intel Xeon).", "r²SCAN relaxation, 128 runs (164 atoms): 102 to 1,099 s each on 16 vCPUs (AMD EPYC, Intel Xeon).", "HSE06 single point, 4 runs (164 atoms): 450 to 1,037 s each on 16 vCPUs (AMD EPYC, Intel Xeon)."]}